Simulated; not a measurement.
{"formula": "K2Cu2ThTe4", "space_group": "C2/m", "property": "Bader charges", "method": {"name": "r²SCAN+rVV10, with Bader's analysis of the density", "program": "our DFT code", "known_error": "In our tests on over 100 crystals, our DFT code's and VASP's mean charges of an element differed by 0.01 e in the median, and by about 0.3 e at most, in perchlorates, where our DFT code's match a calculation with all the electrons."}, "notes": ["Sites are numbered by element in the order of the structure's list, and are given only where an element's atoms differ by 0.05 e or more.", "A Bader charge is not an oxidation state: in a salt it's usually smaller, and in an alloy it also counts how the atoms share the space.", "Our own script averages the atoms' charges, and gives any maximum of the density on a bond between two like atoms of a non-metal or metalloid to those atoms.", "The values leave out spin–orbit coupling.", "The remaining notes are on the crystal's structure and ground state.", "r²SCAN+rVV10 puts Cu's and Ag's filled d levels too high, so such a compound's gap is typically 0.6 to 1.1 eV too narrow, and can close."], "structure": {"cell": {"a": 15.926, "b": 4.374, "c": 8.368, "beta": 109.77}, "sites": [["K", "4i", 0.137, 0, 0.5614], ["Cu", "4i", 0.3204, 0, 0.0073], ["Th", "2a", 0, 0, 0], ["Te", "4i", 0.2055, 0, 0.1835], ["Te", "4i", 0.4778, 0, 0.249]], "relaxed_in": "r²SCAN+rVV10", "starting_structure": "a calculated one from the Alexandria database"}, "values": {"mean_charges_e": {"K": 0.8, "Cu": 0.2, "Th": 2.01, "Te": -1.0}, "charges_of_unlike_sites_e": {"Te1": -0.92, "Te2": -1.08}, "mean_basin_volumes_Å3": {"K": 22.4, "Cu": 16.3, "Th": 23.2, "Te": 43.4}}, "ground_state": {"method": "r²SCAN+rVV10", "program": "our DFT code", "energy_above_hull_meV_per_atom": 7, "magnetic_order": "none"}, "run_times": {"this_property": ["Our DFT code, r²SCAN+rVV10 single point with Bader charges (9 atoms, 144 k-points): 78 s on 4 vCPUs (Intel Xeon)."]}}